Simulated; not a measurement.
{"formula": "HfTi5Fe6", "space_group": "Cmmm", "property": "electric field gradients and quadrupole couplings", "method": {"name": "r²SCAN", "program": "dft", "known_error": "In our tests on 74 crystals, 83 quadrupole couplings of various elements lay typically 10% from the measured ones, and within 25% four times in five, though small ones can be far off."}, "notes": ["Spin–orbit coupling is left out, which can move the gradients at and beside Hf. In our tests it moved some heavy elements' by next to nothing, and Bi's in Bi₂Se₃ by over half.", "The remaining notes are on the crystal's structure and ground state.", "r²SCAN puts the magnetic metals Cr, Fe and Co too low in energy beside many of their compounds, so one that has been made can seem unstable, most of all where that element is among its competing phases."], "caution": "Some of these results are doubtful; see the notes after them.", "values": {"sites": null}, "structure": {"cell": {"a": 4.202, "b": 12.609, "c": 5.943}, "sites": [["Hf", "2a", 0, 0, 0], ["Ti", "2d", 0, 0, 0.5], ["Ti", "4i", 0, 0.3307, 0], ["Ti", "4j", 0, 0.3331, 0.5], ["Fe", "4l", 0, 0.5, 0.2577], ["Fe", "8n", 0, 0.1694, 0.2537]], "relaxed_in": "r²SCAN", "starting_structure": "a calculated one from the Alexandria database"}, "ground_state": {"method": "r²SCAN", "program": "dft", "energy_above_hull_meV_per_atom": 33, "magnetic_order": "none"}, "notes_on_the_results": {"notes": ["The gradients are for atoms at rest. Vzz is the tensor's principal value of largest size, in 10²¹ V/m², and η its asymmetry. C_Q is the size of eQVzz/h, for ⁴⁹Ti, which has spin 7/2 and Q = +247 mb (Stone, IAEA, INDC(NDS)-0833, 2021). A site's number counts its element's sites in the structure's order. None is given as a value, since a gradient at Ti didn't settle.", "The gradient at Ti1 didn't settle, since its Vzz of about −0.29 changes by 0.08 on a coarser mesh of k-points.", "The gradient at Ti2 didn't settle, since its Vzz of about −0.04 changes by 0.06 on a coarser mesh of k-points.", "The gradient at Ti3 didn't settle, since its Vzz of about +0.15 changes by 0.06 on a coarser mesh of k-points.", "Vzz at other sites: Hf +0.27, Fe1 −0.53, Fe2 +0.34. Vzz at Hf is unsure, since it changes much with the k-points.", "At another element's site that isn't called unsure, a coarser mesh of k-points may change the gradient by up to a quarter, or by 0.04 × 10²¹ V/m² where it is small."]}, "run_times": {"this_property": ["r²SCAN single point with electric field gradients (12 atoms, 1,200 k-points): 27 s on 16 vCPUs (AMD EPYC).", "r²SCAN single point with electric field gradients (12 atoms, 540 k-points): 49 s on 4 vCPUs (AMD EPYC).", "Together these used 10 vCPU-minutes."]}}